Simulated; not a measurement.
{"formula": "BaP15", "space_group": "P-1", "property": "band gap", "method": {"name": "HSE06, without phonons or spin–orbit coupling", "program": "dft", "known_error": "In our tests HSE06 closed several narrow gaps, of up to 0.3 eV, and an optical one of 0.75 eV. A zero can also be false where the real crystal has a lower symmetry."}, "values": {"band_gap_eV": 0.0}, "structure": {"cell": {"a": 7.149, "b": 9.152, "c": 11.642, "alpha": 89.91, "beta": 101.51, "gamma": 107.97}, "sites": [["Ba", "2i", 0.2153, 0.2124, 0.5006], ["P", "2i", 0.0054, 0.3493, 0.9171], ["P", "2i", 0.0363, 0.8906, 0.1428], ["P", "2i", 0.0324, 0.433, 0.3272], ["P", "2i", 0.0934, 0.7703, 0.7965], ["P", "2i", 0.1245, 0.8973, 0.3327], ["P", "2i", 0.2221, 0.5779, 0.2176], ["P", "2i", 0.2531, 0.4985, 0.6802], ["P", "2i", 0.2763, 0.8841, 0.6717], ["P", "2i", 0.2998, 0.4608, 0.8753], ["P", "2i", 0.324, 0.9819, 0.083], ["P", "2i", 0.3318, 0.6938, 0.94], ["P", "2i", 0.3527, 0.7869, 0.3397], ["P", "2i", 0.3904, 0.2274, 0.127], ["P", "2i", 0.4538, 0.0953, 0.7827], ["P", "2i", 0.474, 0.7238, 0.6783]], "relaxed_in": "r²SCAN+rVV10", "starting_structure": "a guess, made by putting other elements into another crystal's structure, and relaxing or resizing it with learned potentials"}, "ground_state": {"method": "r²SCAN+rVV10", "program": "dft", "energy_above_hull_meV_per_atom": 49, "band_gap_eV": 0.0, "magnetic_order": "none"}, "notes_on_the_results": {"notes": ["The remaining notes are on the crystal's structure and ground state.", "The ground state's Fermi level lies about 0.6 eV above a gap of about 0.9 eV, with 2 electrons between them for every 32 atoms."]}, "run_times": {"this_property": ["HSE06 single point with band energies (32 atoms, 12 k-points, bands at 11 k-points): 6.6 min on 32 vCPUs (AMD EPYC)."]}}